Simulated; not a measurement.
{"formula": "PdGeS3", "space_group": "C2/m", "property": "Seebeck coefficient against doping and temperature", "of": {"carriers": "holes"}, "method": {"name": "Boltzmann equation at a constant relaxation time, on HSE06's bands with spin–orbit coupling", "program": "The DFT code and BoltzTraP2 26.3.1", "known_error": "In our only tests with gaps over 1 eV in r²SCAN, on three oxides and TiCoSb, whose gaps reach 2.2 eV, it fell short of all 14 measured coefficients, typically by a third. Our tests had bands that were fitted to HSE06's levels at fewer k-points. Our checks add no k-points between the lines that a note describes, so a value can occasionally be off by several times what they show, above all where many bands cross near an edge, as in a supercell."}, "notes": ["Each mass is that of one parabolic band with as many holes and the same conductivity or Seebeck coefficient.", "The values without an axis are for grains of all orientations side by side. In so low a symmetry the axes are the conductivity's principal ones, which are found anew at each doping and temperature.", "While one sign of carrier conducts, the coefficient depends on how the relaxation time changes with energy, and not on its length. The second set of values has scattering in proportion to the density of states, which in doped crystals missed measurements by more, nearly always falling short, and sometimes had the wrong sign.", "Doping only moves the Fermi level in the static crystal's bands, which is crude at 10²¹ per cm³. Phonon drag and polarons are left out, and whether the crystal can be so doped or so heated isn't calculated.", "The remaining notes are on the crystal's structure and ground state.", "The gap in r²SCAN+rVV10 is typically 20 to 30% too narrow, by our tests."], "caution": "Some of these results are doubtful; see the notes after them.", "structure": {"cell": {"a": 14.185, "b": 3.462, "c": 9.102, "beta": 106.76}, "sites": [["Pd", "4i", 0.1137, 0, 0.4724], ["Ge", "4i", 0.4145, 0, 0.1917], ["S", "4i", 0.1289, 0, 0.9679], ["S", "4i", 0.3227, 0, 0.3543], ["S", "4i", 0.4221, 0, 0.7073]], "relaxed_in": "r²SCAN+rVV10", "starting_structure": "a calculated one from the Materials Project"}, "values": {"net_doping_per_cm3": [1e+18, 1e+19, 1e+20, 1e+21], "seebeck_coefficient_microvolt_per_K": {"300 K": [528, 331, 144, 53], "600 K": [624, 427, 237, 108], "900 K": [705, 507, 314, 158]}, "seebeck_coefficient_with_scattering_by_density_of_states_microvolt_per_K": {"300 K": [493, 295, 108, -33], "600 K": [562, 364, 168, 1], "900 K": [617, 419, 223, 47]}, "seebeck_coefficient_by_axis_microvolt_per_K": {"best conducting": {"300 K": [513, 316, 128, 64], "600 K": [593, 395, 206, 114], "900 K": [716, 519, 327, 156]}, "second": {"300 K": [556, 359, 169, 67], "600 K": [654, 456, 260, 133], "900 K": [669, 471, 275, 192]}, "third": {"300 K": [528, 331, 147, 17], "600 K": [637, 440, 252, 72], "900 K": [734, 536, 344, 122]}}, "conductivity_over_relaxation_time_1e18_per_ohm_m_s": {"300 K": [0.024, 0.24, 2.3, 15], "600 K": [0.02, 0.2, 1.9, 13], "900 K": [0.015, 0.15, 1.4, 11]}, "conductivity_over_relaxation_time_by_axis_1e18_per_ohm_m_s": {"best conducting": {"300 K": [0.036, 0.36, 3.3, 21], "600 K": [0.025, 0.25, 2.3, 17], "900 K": [0.017, 0.17, 1.7, 14]}, "second": {"300 K": [0.019, 0.19, 2.1, 12], "600 K": [0.02, 0.2, 2.0, 11], "900 K": [0.016, 0.15, 1.4, 10]}, "third": {"300 K": [0.017, 0.17, 1.7, 11], "600 K": [0.015, 0.15, 1.4, 10], "900 K": [0.012, 0.12, 1.2, 8.8]}}, "fermi_level_below_the_valence_band_top_eV": {"300 K": [-0.1, -0.04, 0.04, 0.21], "600 K": [-0.25, -0.13, 0.0, 0.18], "900 K": [-0.45, -0.27, -0.08, 0.13]}, "conductivity_mass_in_electron_masses": {"300 K": [1.2, 1.2, 1.2, 1.9], "600 K": [1.4, 1.4, 1.5, 2.2], "900 K": [1.9, 1.9, 2.0, 2.6]}, "seebeck_mass_in_electron_masses": {"300 K": [1.3, 1.3, 1.2, 1.8], "600 K": [1.4, 1.4, 1.4, 2.0], "900 K": [1.7, 1.7, 1.8, 2.2]}, "highest_power_factor_over_relaxation_time_1e10_W_per_m_K2_s": {"300 K": 4.9, "600 K": 15, "900 K": 28}, "doping_at_that_power_factor_per_cm3": {"300 K": 9e+19, "600 K": 1e+21, "900 K": 1e+21}, "seebeck_coefficient_at_that_power_factor_microvolt_per_K": {"300 K": 153, "600 K": 108, "900 K": 158}, "gap_of_these_bands_eV": 2.22}, "ground_state": {"method": "r²SCAN+rVV10", "program": "dft", "energy_above_hull_meV_per_atom": 0, "magnetic_order": "none"}, "notes_on_the_results": {"notes": ["HSE06's levels were calculated at every k-point. A rough fit to them, from r²SCAN's bands, served only to choose the first of those k-points.", "The bands have a gap of 2.22 eV, against a gap of 1.35 eV in r²SCAN with spin–orbit coupling.", "Within 0.3 eV of their top, the valence bands have maxima at the zone-boundary point k = (0, 0, 0.5) (one valley) and at the zone-boundary point k = (0, 0, 0.5) (one valley, 0.28 eV lower). Here k is in the reciprocal axes of the conventional cell. Valleys with a barrier of under 15 meV between them count as one. Where two bands cross, the interpolation can make the crossing look like a valley.", "The sums count the calculated bands' states within 1.2 eV of the band edges, with BoltzTraP2's limit on the Fermi function's argument (fd._FD_XMAX) set to 60. For the second set, our script finds the mean squared velocity at each energy in bins of 0.005 meV, on up to eight randomly shifted k-meshes.", "BoltzTraP2 interpolated the bands from 3,767 k-points that symmetry leaves distinct, and misses further points near the edges by about 1 meV. The crystal's lattice planes lie up to 8.7 Å apart, so each k-point near a band edge was put on a line of 16 across the zone, at right angles to those planes. As a check, the sums were repeated with lines of half as many, and with a Fourier series that is smoother from one line to the next, each time with other random shifts. That changes the given tables of Seebeck coefficients and conductivities by 4% or less, with a coefficient's size taken as at least 86 μV/K and at most 500.", "The highest power factor is sought among the dopings of 10¹⁷ to 10²¹ per cm³ that give the coefficient the carriers' own sign, and leave the Fermi level within 0.5 eV of the gap. At 600 and 900 K it is still rising at one of those limits."]}, "run_times": {"this_property": ["r²SCAN single point, 2 runs (10 atoms): 12 s (60 k-points) and 22 s (225 k-points) on 4 vCPUs (AMD EPYC).", "r²SCAN single point with band energies (10 atoms, 60 k-points, bands at 104 k-points): 7 s on 16 vCPUs (AMD EPYC).", "r²SCAN single point with band energies, 2 runs (10 atoms, 60 k-points): 12 s (bands at 56 k-points) and 12 s (bands at 52 k-points) on 4 vCPUs (AMD EPYC).", "r²SCAN+SOC single point with band energies, 7 runs (10 atoms, 60 k-points): from 10 s (bands at 9 k-points) to 25 s (bands at 94 k-points) on 16 vCPUs (AMD EPYC), summing to 2.1 min.", "Gaussian-process model of a hybrid's correction to the bands, 4 runs: 2 s each on 4 vCPUs (Intel Xeon), summing to 8 s.", "HSE06+SOC single point with band energies, 3 runs (10 atoms, 25 k-points, light settings): from 72 s (bands at 12 k-points) to 85 s (bands at 18 k-points) on 16 vCPUs (AMD EPYC), summing to 4.0 min.", "HSE06+SOC single point with band energies, 26 runs (10 atoms, 25 k-points, light settings): from 10 min (bands at 123 k-points) to 60 min (bands at 149 k-points) on 16 vCPUs (Intel Xeon), summing to 11 h.", "BoltzTraP2, band interpolation and Boltzmann transport, 3 runs (10 atoms, 10 bands): from 36 s (1,891 irreducible k-points) to 2.2 min (3,767 irreducible k-points) on 4 vCPUs (Intel Xeon), summing to 4.5 min.", "BoltzTraP2, band interpolation and search for valleys (10 atoms, 10 bands, 316 irreducible k-points): 6 s on 4 vCPUs (Intel Xeon).", "Together these used 177 vCPU-hours."]}}